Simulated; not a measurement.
{"formula": "Rb3AgI2", "space_group": "I4/mmm", "property": "refractive index and optical absorption", "method": {"name": "r²SCAN+rVV10 by independent particles, moved to HSE06's gap, without excitons, local fields, phonons or spin–orbit coupling", "program": "dft", "known_error": "In our tests on 54 crystals with direct gaps over 1.2 eV, it missed the refractive index measured below the gap by 3% on average, while Abbe numbers were about a quarter too high, and absorption near the edge was often only half the measured."}, "notes": ["If p, d or f levels of I form a band edge, spin–orbit coupling mixes them, which can shrink the spread between polarisations.", "The onsets share the error of HSE06's gap. In our tests on 80 compounds of Cu or Ag, HSE06 missed the measured gap by 0.35 eV on average, and was usually too narrow.", "Coordinates of k are in the reciprocal axes of the conventional cell.", "The remaining notes are on the crystal's structure and ground state.", "r²SCAN+rVV10 puts Cu's and Ag's filled d levels too high, so such a compound's gap is typically 1 to 2 eV too narrow, and can close."], "values": {"refractive_index_at_long_wavelengths": 1.92, "electronic_permittivity": 3.7, "refractive_index_at_589_nm": 2.31, "refractive_index_at_589_nm_by_polarisation": {"across c": 2.44, "along c": 2.05}, "birefringence_at_long_wavelengths": 0.06, "birefringence_at_589_nm": 0.391, "abbe_number": null, "onset_of_direct_absorption_at_1_per_μm_eV": 2.25, "onset_above_band_gap_eV": 0.06, "onset_of_direct_absorption_at_10_per_μm_eV": 2.27, "direct_absorption_at_589_nm_per_μm": 0, "efficiency_of_an_ideal_solar_cell_0.5_μm_thick_by_direct_absorption_percent": 17.1}, "structure": {"cell": {"a": 5.137, "c": 21.775}, "sites": [["Rb", "2a", 0, 0, 0], ["Rb", "4e", 0, 0, 0.3349], ["Ag", "2b", 0, 0, 0.5], ["I", "4e", 0, 0, 0.1671]], "relaxed_in": "r²SCAN+rVV10", "starting_structure": "a calculated one from the Alexandria database"}, "ground_state": {"method": "r²SCAN+rVV10", "program": "dft", "energy_above_hull_meV_per_atom": 102, "magnetic_order": "none"}, "notes_on_the_results": {"notes": ["Every transition is moved up by 0.19 eV, which makes the least direct gap 2.25 eV, as in HSE06. The band gap in HSE06 is 2.19 eV, and without phonons nothing is absorbed between the two.", "The transition across r²SCAN+rVV10's least direct gap, at the zone-boundary point k = (0.5, 0, 0.5), is allowed: its Kane energy 2|p|²/m is 2.32 eV, as a mean over polarisations (3.5 across c and 0.02 along c).", "Some polarisation reaches 1 per μm at 2.25 eV, and at 3.24 eV all of them do, a spread of 0.99 eV. By axis, it is first reached at 2.25 eV across c and 3.24 eV along c.", "Up to 9 eV, the mean ε₂, smoothed by 0.1 eV, has peaks of 4.8 at 3.5 eV, 2.2 at 5.9 eV, 3.4 at 6.9 eV and 3.6 at 8.5 eV.", "The mean index rises by 0.0084 from 656 to 486 nm, for an Abbe number of 157.0, which doesn't count, since the crystal absorbs at or near those wavelengths.", "Sunlight (AM1.5G) offers 10.8 mA/cm² above the band gap of 2.19 eV, of which a film 500 nm thick on a mirror, with no reflection at its front, absorbs 9.8 by direct transitions. With only the radiative loss of a perfect absorber with that gap, a film's efficiency would be 17.1%."]}, "run_times": {"this_property": ["HSE06 single point with band energies (6 atoms, 75 k-points, bands at 4 k-points): 22 s on 16 vCPUs (Intel Xeon).", "r²SCAN+rVV10 single point with independent-particle optics (6 atoms, 64 k-points, 88 bands, k·p interpolation between the k-points): 50 s on 4 vCPUs (Intel Xeon).", "r²SCAN+rVV10 single point with independent-particle optics (6 atoms, 64 k-points, 1 k-point for the optics, 15 empty bands): 27 s on 4 vCPUs (Intel Xeon).", "Together these used 11 vCPU-minutes."]}}